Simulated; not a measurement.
{"formula": "Rb3ZnCl6", "space_group": "Cmc2_1", "property": "Bader charges", "method": {"name": "r²SCAN+rVV10, with Bader's analysis of the density", "program": "our DFT code", "known_error": "In our tests on over 100 crystals, our DFT code's and VASP's mean charges of an element differed by 0.01 e in the median, and by about 0.3 e at most, in perchlorates, where our DFT code's match a calculation with all the electrons."}, "notes": ["Sites are numbered by element in the order of the structure's list, and are given only where an element's atoms differ by 0.05 e or more.", "A Bader charge is not an oxidation state: in a salt it's usually smaller, and in an alloy it also counts how the atoms share the space.", "Our own script averages the atoms' charges, and gives any maximum of the density on a bond between two like atoms of a non-metal or metalloid to those atoms.", "Electrons between the atoms, as in an electride, count as an atom's unless the density has a maximum there."], "caution": "The crystal's structure or ground state is in some doubt; see the notes after the results.", "values": {"mean_charges_e": {"Rb": 0.88, "Zn": 1.16, "Cl": -0.63}, "charges_of_unlike_sites_e": {"Cl1": -0.73, "Cl2": -0.73, "Cl3": -0.73, "Cl4": -0.44}, "mean_basin_volumes_Å3": {"Rb": 28.6, "Zn": 11.9, "Cl": 34.6}}, "structure": {"cell": {"a": 13.738, "b": 17.478, "c": 5.589}, "sites": [["Rb", "4a", 0, 0.1176, 0], ["Rb", "8b", 0.1828, 0.3821, 0.0341], ["Zn", "4a", 0, 0.2945, 0.5757], ["Cl", "4a", 0, 0.2871, 0.1718], ["Cl", "4a", 0, 0.4214, 0.6565], ["Cl", "8b", 0.1401, 0.2334, 0.6763], ["Cl", "8b", 0.1595, 0.0021, 0.2687]], "relaxed_in": "r²SCAN+rVV10", "starting_structure": "a calculated one from the Alexandria database"}, "ground_state": {"method": "r²SCAN+rVV10", "program": "our DFT code", "energy_above_hull_meV_per_atom": 97, "magnetic_order": "none"}, "notes_on_the_results": {"notes": ["The basins leave out 9% of the cell, where the density is under 0.001 electrons per bohr³.", "The remaining notes are on the crystal's structure and ground state.", "In our runs, under 1% of the halogen-rich crystals that began from a measured structure were metals without moments. So the real crystal may distort, split its valences or take moments, and have a gap, though HSE06 seldom opened one in such a metal's own structure."]}, "run_times": {"this_property": ["Our DFT code, r²SCAN+rVV10 single point with Bader charges (20 atoms, 144 k-points): 35 s on 16 vCPUs (Intel Xeon)."]}}